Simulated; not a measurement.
{"formula": "Tl6CdF8", "space_group": "R-3", "property": "band gap", "method": {"name": "HSE06, without phonons or spin–orbit coupling, but for the values that name the coupling", "program": "dft", "known_error": "In our tests on ten halides of Tl or Pb, HSE06 without spin–orbit coupling missed the measured gap by 0.3 eV on average, either way."}, "notes": ["HSE06's band edges were sought on its k-mesh, at points where the ground state's bands lie at or near their edges, and where its own levels pointed to a narrower gap. So a place that symmetry doesn't fix is usually taken from those bands, and is only rough.", "The change that spin–orbit coupling makes to the gap is from HSE06 made self-consistent with it.", "In our tests on five halides of Tl or Pb, HSE06's gap with the coupling was 0.4 to 1.0 eV narrower than the measured one.", "Coordinates of k are in the reciprocal axes of the conventional cell."], "structure": {"cell": {"a": 8.475, "c": 15.379}, "sites": [["Tl", "18f", 0.0452, 0.3045, 0.241], ["Cd", "3a", 0, 0, 0], ["F", "6c", 0, 0, 0.2672], ["F", "18f", 0.0395, 0.8016, 0.9194]], "relaxed_in": "r²SCAN", "starting_structure": "a calculated one from the Alexandria database"}, "values": {"band_gap_eV": 4.1, "gap_type": "indirect, but nearly direct", "valence_top_at": "near k = (0.46, 0.09, 0.11)", "conduction_bottom_at": "near k = (0.46, 0.16, 0.16)", "least_direct_gap_eV": 4.11, "least_direct_gap_at": "near k = (0.46, 0.16, 0.16)", "band_gap_with_spin_orbit_eV": 3.92, "least_direct_gap_with_spin_orbit_eV": 3.94}, "ground_state": {"method": "r²SCAN", "program": "dft", "energy_above_hull_meV_per_atom": 33, "band_gap_eV": 3.62, "band_gap_with_spin_orbit_eV": 3.44, "magnetic_order": "none"}, "notes_on_the_results": {"notes": ["At their nearest, the two edges' k-points lie 0.06 Å⁻¹ apart."]}, "run_times": {"this_property": ["HSE06 single point with band energies, 2 runs (15 atoms, 3×3×3 k-mesh): 19 s (bands at 3 k-points) and 27 s (bands at 7 k-points) on 16 vCPUs (Intel Xeon).", "HSE06+SOC single point with band energies (15 atoms, 3×3×3 k-mesh, bands at 3 k-points): 2.3 min on 32 vCPUs (Intel Xeon).", "Together these used 86 vCPU-minutes."]}}